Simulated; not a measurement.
{"material": "Tl(0001) on Ni₂B(112) (CuAl₂ structure)", "family": "metal films on borides", "design": {"metal": "Tl(0001)", "substrate": "Ni2B(112)"}, "interface": "Tl(0001) on Ni₂B(112) (CuAl₂ structure)", "metal_structure": "hcp", "model": "A clean film on a clean face, at 0 K. It is strained to a common cell with at least six of its atoms to a layer, and never to a smaller one or a multiple of that, even where the two lattices match, so it usually meets the face at many different sites. The work of adhesion is the work to part them, or twice the metal's surface energy if that is less. The contact angle follows from it by the Young–Dupré equation.", "method": "r²SCAN+rVV10 with PAW at 450 eV, in the DFT code. The learned potential PET-MAD searched for the face's reconstruction and the film's placing, and DFT relaxed the lowest that it found, with the ceramic's lower half held and the film's outer layers rigid. There is no dipole correction. Each material's crystal and surface energy, and an insulator's band edges, were calculated once beforehand, and aren't among this design's timed runs.", "check_against_measurements": {"summary": "The work of adhesion was compared with published wetting, mostly read at second hand (Samsonov 1973, Passerone 2006 and 2007, and others). Nearly all is of liquid drops, whose works were divided by 0.78, the median ratio of the liquids' measured tensions to the calculated surface energies. On 18 pairs, changes were 1.21 J/m² off, against 1.36 for predicting none. All 18 were calculated to wet fully, though 13 were measured at over 90°, perhaps on oxidised faces. Each value is then twice the metal's surface energy, whatever the substrate. With one disputed pair, Cu on TiB₂, the method is no better than predicting no change. The height is unchecked. Those pairs are all on TiB₂, ZrB₂ and HfB₂, so the other borides are unchecked, as are films of Sb, Bi and compounds.", "properties": {"work of adhesion": {"bar": "missed, with an error in a change of 1.21 J/m² where at most 0.45 was allowed, and 55% of signs right where 80% were needed", "least_change_taken_as_resolved": "1.3 J/m²"}}}, "work_of_adhesion_J_per_m2": 0.94, "work_to_part_J_per_m2": 1.94, "work_to_part_before_sides_relax_J_per_m2": 2.14, "work_to_part_by_PET_MAD_J_per_m2": 1.62, "given_back_as_sides_relax_J_per_m2": {"film": 0.14, "ceramic": 0.06}, "contact_angle_degrees": 0, "metal_surface_energy_J_per_m2": 0.47, "ceramic_surface_energy_mean_of_both_faces_J_per_m2": 2.88, "first_layer_above_highest_ceramic_atom_angstrom": 1.82, "first_layer_to_nearest_ceramic_atom": {"Tl–Ni": {"least_angstrom": 2.52, "mean_angstrom": 2.68, "film_atoms": 8, "film_atoms_near_the_least": 8, "near_means_within_angstrom": 0.35}, "Tl–B": {"least_angstrom": 2.57, "mean_angstrom": 3.04, "film_atoms": 8, "film_atoms_near_the_least": 3, "near_means_within_angstrom": 0.35}}, "in_the_top_angstrom_of_a_cell_of_the_bare_face": "3 Ni and 2 B", "area_angstrom2": 84.8, "film_principal_strains": [0.0085, -0.0031], "angle_as_laid_between_film_shortest_in_plane_bond_and_face_shortest_repeat_degrees": 29.7, "k_mesh": [4, 2, 1], "crystals": ["Ni₂B is indexed in I4/mcm, with a = 4.919 Å, c = 4.199 Å, as DFT relaxed it. It started from the Crystallography Open Database's entry 1511265, which PET-MAD relaxed first."], "structure_relaxed_by_PET_MAD": {"cell_angstrom": [[-6.957, 0.0, 0.0], [0.0, -12.189, 0.0], [0.0, 0.0, 29.713]], "elements": ["Ni", "Ni", "Ni", "Ni", "Ni", "Ni", "B", "B", "B", "Ni", "Ni", "Ni", "B", "B", "B", "Ni", "Ni", "Ni", "Ni", "Ni", "Ni", "Ni", "Ni", "Ni", "Ni", "Ni", "Ni", "B", "B", "B", "B", "B", "B", "Ni", "Ni", "Ni", "Ni", "Ni", "Ni", "Ni", "Ni", "Ni", "Ni", "Ni", "Ni", "B", "B", "B", "B", "B", "B", "Ni", "Ni", "Ni", "Ni", "Ni", "Ni", "Ni", "Ni", "Ni", "Ni", "Ni", "Ni", "B", "B", "B", "B", "B", "B", "Ni", "Ni", "Ni", "Ni", "Ni", "Ni", "Ni", "Ni", "Ni", "B", "B", "B", "Ni", "Ni", "Ni", "B", "B", "B", "Ni", "Ni", "Ni", "Tl", "Tl", "Tl", "Tl", "Tl", "Tl", "Tl", "Tl", "Tl", "Tl", "Tl", "Tl", "Tl", "Tl", "Tl", "Tl", "Tl", "Tl", "Tl", "Tl", "Tl", "Tl", "Tl", "Tl", "Tl", "Tl", "Tl", "Tl", "Tl", "Tl", "Tl", "Tl"], "positions_angstrom": [[-1.74, -7.44, 5.5], [-1.74, -3.377, 5.5], [-1.74, -11.503, 5.5], [-4.0, -4.5, 6.013], [-4.0, -0.437, 6.013], [-4.0, -8.563, 6.013], [-3.392, -6.485, 6.047], [-3.392, -2.422, 6.047], [-3.392, -10.548, 6.047], [-6.436, -4.5, 6.013], [-6.436, -0.437, 6.013], [-6.436, -8.563, 6.013], [-0.087, -6.485, 6.047], [-0.087, -2.422, 6.047], [-0.087, -10.548, 6.047], [-1.74, -5.398, 6.594], [-1.74, -1.335, 6.594], [-1.74, -9.461, 6.594], [-5.218, -6.487, 6.922], [-5.218, -2.424, 6.922], [-5.218, -10.55, 6.922], [-0.566, -7.452, 7.808], [-0.566, -3.39, 7.808], [-0.566, -11.515, 7.808], [-2.913, -7.452, 7.808], [-2.913, -3.39, 7.808], [-2.913, -11.515, 7.808], [-6.936, -5.427, 7.744], [-6.936, -1.365, 7.744], [-6.936, -9.49, 7.744], [-3.5, -5.427, 7.745], [-3.5, -1.364, 7.745], [-3.5, -9.49, 7.745], [-5.218, -4.402, 8.351], [-5.218, -0.339, 8.351], [-5.218, -8.464, 8.351], [-1.739, -5.355, 8.962], [-1.739, -1.292, 8.962], [-1.739, -9.418, 8.962], [-4.044, -6.359, 9.569], [-4.044, -2.297, 9.569], [-4.044, -10.422, 9.569], [-6.39, -6.36, 9.569], [-6.39, -2.297, 9.569], [-6.39, -10.422, 9.569], [-3.478, -4.328, 9.569], [-3.478, -0.265, 9.569], [-3.478, -8.391, 9.569], [0.0, -4.328, 9.569], [0.0, -0.265, 9.569], [0.0, -8.391, 9.569], [-1.737, -7.364, 10.182], [-1.738, -3.303, 10.162], [-1.74, -11.424, 10.171], [-5.216, -4.25, 10.798], [-5.22, -0.176, 10.799], [-5.216, -8.314, 10.802], [-0.564, -5.259, 11.349], [-0.576, -1.193, 11.334], [-0.569, -9.325, 11.351], [-2.913, -5.259, 11.349], [-2.913, -1.186, 11.339], [-2.912, -9.328, 11.352], [-6.935, -7.281, 11.43], [-6.93, -3.219, 11.416], [-6.938, -11.339, 11.422], [-3.496, -7.279, 11.419], [-3.508, -3.22, 11.418], [-3.51, -11.341, 11.427], [-5.216, -6.246, 12.205], [-5.216, -2.177, 12.197], [-5.223, -10.306, 12.236], [-1.739, -7.34, 12.584], [-1.741, -3.259, 12.535], [-1.744, -11.391, 12.562], [-3.992, -4.175, 13.219], [-3.992, -0.118, 13.213], [-4.004, -8.234, 13.189], [-3.37, -6.232, 13.095], [-3.394, -2.157, 13.056], [-3.403, -10.294, 13.1], [-6.438, -4.165, 13.215], [-6.454, -0.123, 13.189], [-6.43, -8.247, 13.204], [-0.104, -6.237, 13.089], [-0.079, -2.152, 13.058], [-0.092, -10.292, 13.102], [-1.729, -5.266, 13.704], [-1.74, -1.274, 13.766], [-1.751, -9.374, 13.787], [-7.048, -8.628, 15.767], [-5.308, -17.984, 15.217], [-7.142, -15.016, 15.589], [-5.302, -11.852, 15.509], [-10.642, -8.774, 15.738], [-8.925, -17.998, 16.151], [-10.561, -14.909, 15.57], [-8.757, -11.63, 15.578], [-8.1, -10.255, 18.598], [-6.331, -19.306, 18.588], [-7.989, -16.246, 18.742], [-6.338, -13.29, 18.514], [-4.674, -10.294, 18.506], [-9.871, -19.491, 18.767], [-4.524, -16.36, 18.557], [-9.826, -13.286, 18.555], [-6.241, -9.189, 21.455], [-4.502, -18.33, 21.455], [-6.241, -15.283, 21.455], [-4.502, -12.236, 21.455], [-9.719, -9.189, 21.455], [-7.98, -18.33, 21.455], [-9.719, -15.283, 21.455], [-7.98, -12.236, 21.455], [-7.98, -10.205, 24.213], [-6.241, -19.346, 24.213], [-7.98, -16.299, 24.213], [-6.241, -13.252, 24.213], [-4.502, -10.205, 24.213], [-9.719, -19.346, 24.213], [-4.502, -16.299, 24.213], [-9.719, -13.252, 24.213]]}, "structure_relaxed_by_DFT": {"cell_angstrom": [[-6.957, 0.0, 0.0], [0.0, -12.189, 0.0], [0.0, 0.0, 29.713]], "elements": ["Ni", "Ni", "Ni", "Ni", "Ni", "Ni", "B", "B", "B", "Ni", "Ni", "Ni", "B", "B", "B", "Ni", "Ni", "Ni", "Ni", "Ni", "Ni", "Ni", "Ni", "Ni", "Ni", "Ni", "Ni", "B", "B", "B", "B", "B", "B", "Ni", "Ni", "Ni", "Ni", "Ni", "Ni", "Ni", "Ni", "Ni", "Ni", "Ni", "Ni", "B", "B", "B", "B", "B", "B", "Ni", "Ni", "Ni", "Ni", "Ni", "Ni", "Ni", "Ni", "Ni", "Ni", "Ni", "Ni", "B", "B", "B", "B", "B", "B", "Ni", "Ni", "Ni", "Ni", "Ni", "Ni", "Ni", "Ni", "Ni", "B", "B", "B", "Ni", "Ni", "Ni", "B", "B", "B", "Ni", "Ni", "Ni", "Tl", "Tl", "Tl", "Tl", "Tl", "Tl", "Tl", "Tl", "Tl", "Tl", "Tl", "Tl", "Tl", "Tl", "Tl", "Tl", "Tl", "Tl", "Tl", "Tl", "Tl", "Tl", "Tl", "Tl", "Tl", "Tl", "Tl", "Tl", "Tl", "Tl", "Tl", "Tl"], "positions_angstrom": [[-1.74, -7.44, 5.5], [-1.74, -3.377, 5.5], [-1.74, -11.503, 5.5], [-4.0, -4.5, 6.013], [-4.0, -0.437, 6.013], [-4.0, -8.563, 6.013], [-3.392, -6.485, 6.047], [-3.392, -2.422, 6.047], [-3.392, -10.548, 6.047], [-6.436, -4.5, 6.013], [-6.436, -0.437, 6.013], [-6.436, -8.563, 6.013], [-0.087, -6.485, 6.047], [-0.087, -2.422, 6.047], [-0.087, -10.548, 6.047], [-1.74, -5.398, 6.594], [-1.74, -1.335, 6.594], [-1.74, -9.461, 6.594], [-5.218, -6.487, 6.922], [-5.218, -2.424, 6.922], [-5.218, -10.55, 6.922], [-0.566, -7.452, 7.808], [-0.566, -3.39, 7.808], [-0.566, -11.515, 7.808], [-2.913, -7.452, 7.808], [-2.913, -3.39, 7.808], [-2.913, -11.515, 7.808], [-6.936, -5.427, 7.744], [-6.936, -1.365, 7.744], [-6.936, -9.49, 7.744], [-3.5, -5.427, 7.745], [-3.5, -1.364, 7.745], [-3.5, -9.49, 7.745], [-5.218, -4.402, 8.351], [-5.218, -0.339, 8.351], [-5.218, -8.464, 8.351], [-1.739, -5.355, 8.962], [-1.739, -1.292, 8.962], [-1.739, -9.418, 8.962], [-4.044, -6.359, 9.569], [-4.044, -2.297, 9.569], [-4.044, -10.422, 9.569], [-6.39, -6.36, 9.569], [-6.39, -2.297, 9.569], [-6.39, -10.422, 9.569], [-3.478, -4.328, 9.569], [-3.478, -0.265, 9.569], [-3.478, -8.391, 9.569], [0.0, -4.328, 9.569], [0.0, -0.265, 9.569], [0.0, -8.391, 9.569], [-1.738, -7.37, 10.179], [-1.739, -3.309, 10.16], [-1.739, -11.429, 10.176], [-5.217, -4.264, 10.782], [-5.219, -0.19, 10.788], [-5.218, -8.329, 10.788], [-0.566, -5.273, 11.339], [-0.573, -1.2, 11.328], [-0.569, -9.337, 11.341], [-2.91, -5.272, 11.339], [-2.909, -1.196, 11.33], [-2.909, -9.338, 11.34], [-6.941, -7.302, 11.388], [-6.937, -3.238, 11.38], [-6.943, -11.36, 11.389], [-3.491, -7.301, 11.386], [-3.497, -3.238, 11.381], [-3.495, -11.359, 11.39], [-5.215, -6.258, 12.171], [-5.218, -2.188, 12.158], [-5.221, -10.326, 12.195], [-1.738, -7.361, 12.56], [-1.737, -3.268, 12.512], [-1.742, -11.404, 12.554], [-4.001, -4.175, 13.19], [-3.99, -0.13, 13.182], [-4.014, -8.25, 13.159], [-3.375, -6.255, 13.056], [-3.398, -2.184, 13.012], [-3.399, -10.304, 13.061], [-6.43, -4.175, 13.186], [-6.453, -0.134, 13.176], [-6.421, -8.256, 13.165], [-0.097, -6.257, 13.054], [-0.08, -2.18, 13.02], [-0.088, -10.303, 13.064], [-1.732, -5.295, 13.675], [-1.746, -1.304, 13.764], [-1.749, -9.404, 13.786], [-6.957, -8.609, 15.718], [-5.239, -17.961, 15.177], [-7.04, -14.997, 15.546], [-5.243, -11.686, 15.438], [-10.527, -8.658, 15.723], [-8.813, -17.96, 16.148], [-10.515, -14.874, 15.529], [-8.709, -11.622, 15.539], [-8.042, -10.225, 18.447], [-6.301, -19.247, 18.444], [-7.968, -16.177, 18.609], [-6.276, -13.251, 18.423], [-4.667, -10.242, 18.372], [-9.84, -19.52, 18.625], [-4.492, -16.353, 18.419], [-9.772, -13.208, 18.432], [-6.27, -9.224, 21.19], [-4.53, -18.365, 21.19], [-6.27, -15.318, 21.19], [-4.53, -12.271, 21.19], [-9.748, -9.224, 21.19], [-8.009, -18.365, 21.19], [-9.748, -15.318, 21.19], [-8.009, -12.271, 21.19], [-8.009, -10.24, 23.948], [-6.27, -19.381, 23.948], [-8.009, -16.334, 23.948], [-6.27, -13.287, 23.948], [-4.53, -10.24, 23.948], [-9.748, -19.381, 23.948], [-4.53, -16.334, 23.948], [-9.748, -13.287, 23.948]]}, "work_of_adhesion_is_capped": "The calculated work to part is larger than the metal's own work of cohesion, so the work of adhesion is the latter. The work to part is the interface's, and a margin of under about 0.1 J/m² doesn't settle which would break first.", "run_times": ["search of a film's placings with PET-MAD (122 atoms): 107 s on 16 vCPUs (AMD EPYC).", "r²SCAN+rVV10 relaxation of a slab, 5 runs (32 to 122 atoms): 46 to 453 s each on 16 vCPUs (AMD EPYC)."]}